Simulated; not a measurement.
{"formula": "In7GaO12", "space_group": "C2/c", "property": "point defect", "of": {"defect": "Sn on In's site", "site": ["In", "4e", 0, 0.7093, 0.25]}, "method": {"name": "r²SCAN supercell at one k-point, searched from several starting structures in PBEsol, corrected for its size, and set against HSE06's band edges", "program": "VASP 6.6.1, with our DFT code for the band edges and the permittivity, and pydefect 0.10.1 for the correction", "known_error": "Twenty donors' levels were 0.15 eV from measured ones on average, but the seven deeper than 0.1 eV were 0.4 off and the worst 1.4; formation energies were 0.5 eV off for Schottky and Frenkel pairs, nearly all in halides, and a like calculation of neutral oxygen vacancies was 0.8 eV off."}, "notes": ["Charges from +1 to −1 were calculated, in a supercell of 80 atoms whose images lie 10.0 Å apart. There, at one mean-value k-point, away from Γ, VASP relaxed ten defect structures with PBEsol, and then, with r²SCAN, the best at each charge that the defect held. A relaxation stops, often at its first step in the second functional, once it is predicted to gain under 4 meV more in the first or 8 meV in the second, and that gain is counted. One that runs out of steps may have up to 50 meV left. The size correction (after Kumagai and Oba) uses a static permittivity of 10.8 to 11.0 by axis. Of three sites it is on the one that is lowest at a charge of +1, by 0.01 and 0.07 eV in PBEsol. Its other charges were started only there, and on another site its levels may differ. Of the five sites that In has, only three were calculated.", "O₂ is taken as no richer than at 1000 K and 1 bar, and all else is at 0 K.", "The remaining notes are on the crystal's structure and ground state.", "The gap of an oxide of Zn, Cd, In or tetravalent Sn in r²SCAN is often half the real one."], "caution": "Some of these results are doubtful; see the notes after them.", "structure": {"cell": {"a": 14.171, "b": 10.045, "c": 10.043, "beta": 134.84}, "sites": [["In", "4a", 0, 0, 0], ["In", "4e", 0, 0.2204, 0.25], ["In", "4e", 0, 0.7093, 0.25], ["In", "8f", 0.2148, 0.2512, 0.7178], ["In", "8f", 0.2446, 0.4973, 0.5299], ["Ga", "4b", 0, 0.5, 0], ["O", "8f", 0.0841, 0.3729, 0.4545], ["O", "8f", 0.098, 0.1341, 0.7419], ["O", "8f", 0.1269, 0.3665, 0.0392], ["O", "8f", 0.1336, 0.4155, 0.7617], ["O", "8f", 0.1346, 0.1396, 0.2293], ["O", "8f", 0.1398, 0.0983, 0.5065]], "relaxed_in": "r²SCAN", "starting_structure": "an ordered model of a disordered alloy, made by putting other elements into a structure from the Materials Project or the Crystallography Open Database and relaxing it with the learned potential PET-OMat"}, "values": {"host_band_gap_eV": 2.66, "stable_charges": [1, 0], "transition_levels": [{"charges": "+1/0", "above_valence_band_eV": 2.63, "below_conduction_band_eV": 0.02, "kind": "shallow donor"}], "formation_energy_with_fermi_level_at_valence_band_top_eV": {"+1": -2.99, "0": -0.36}, "formation_energy_with_fermi_level_in_mid_gap_eV": -1.66, "growth_for_these_energies": {"favours_the_defect": "most", "chemical_potentials_from_elements_at_0_K_eV": {"Sn": 0.0, "In": -0.42}, "in_equilibrium_with": ["the phases into which the crystal would decompose, in its place", "elemental Sn", "solid InGaO₃ from the Materials Project", "solid SnO₂ from the Materials Project"]}}, "ground_state": {"method": "r²SCAN", "program": "our DFT code", "energy_above_hull_meV_per_atom": 19, "magnetic_order": "none"}, "notes_on_the_results": {"notes": ["Its formation energy is below zero at every Fermi level, so either the crystal takes up this defect in bulk, or a competing phase that would limit it isn't listed.", "Aligned by the mean electrostatic potential, HSE06's valence-band top lies 0.73 eV below r²SCAN's, and its conduction-band bottom 0.22 eV above r²SCAN's, whose gap is 1.71 eV with the supercell's settings. Unless it is said below, a deep level stays put while those edges move, so its depth changes by that edge's shift.", "The level (+1/0) is shallow: no deeper state of its electron was found by a search that began in PBEsol, and a hydrogen-like model with a calculated band mass of 0.21 free-electron masses binds it by roughly 0.024 eV.", "At a charge of +1, it has 6 O at 2.07 to 2.12 Å, where In had 6 O at 2.14 to 2.21 Å.", "These energies put the crystal 19 meV per atom above its competing phases of other formulas, which is within the functional's error, so it is taken as level with them, which narrows the chemical potentials' range or fixes them.", "At a charge of −1 the extra electrons spread widely from each of the search's usual starting structures that settled in PBEsol, whose conduction band lies too low. So four distorted starting structures were relaxed again at a k-point where that band lies 1.59 eV higher. None gave a settled structure with those electrons localised in the gap. A DX centre isn't ruled out.", "Only the nearest neighbours are listed, so longer bonds may be left out. HSE06 often makes so wide a gap too narrow, by a few tenths of an eV or, in the widest, by over 2 eV, so levels may lie further from one edge or both than is given, and one just inside the true gap may be missed. The edges' error also passes into the formation energies of charged states, and of those with a shallow or localised carrier."]}, "run_times": {"this_property": ["Our DFT code, r²SCAN single point (40 atoms, 24 k-points): 13 s on 4 vCPUs (AMD EPYC).", "Our DFT code, HSE06 single point with band energies (40 atoms, 3×3×3 k-mesh, bands at 3 k-points): 5.2 min on 32 vCPUs (AMD EPYC).", "Our DFT code, r²SCAN single point with band energies (40 atoms, 32 k-points, bands at 4 k-points): 14 s on 16 vCPUs (AMD EPYC).", "Our DFT code, r²SCAN DFPT Γ-point phonons, permittivity and Born charges with their ground state (40 atoms, 3×3×3 k-mesh, further k-points of its own for the field's response): 6.8 min on 16 vCPUs (AMD EPYC).", "pydefect, finite-size charge corrections, 9 runs: 2 to 3 s each on 4 vCPUs (AMD EPYC), summing to 21 s.", "Its runs, timed or not, include those on the perfect crystal, and any on an element, but not those behind its hull of competing phases."]}}